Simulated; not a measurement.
{"formula": "BaIn2Sn3", "space_group": "C2/m", "property": "electric field gradients and quadrupole couplings", "method": {"name": "r²SCAN", "program": "dft", "known_error": "In our tests on 74 crystals, 83 quadrupole couplings of various elements lay typically 10% from the measured ones, and within 25% four times in five, though small ones can be far off."}, "notes": ["The gradients are for atoms at rest. Vzz is the tensor's principal value of largest size. A coupling is the size of eQVzz/h, for the isotope's tabulated quadrupole moment Q (Stone, IAEA, INDC(NDS)-0833, 2021). A site's number counts its element's sites in the structure's order.", "Spin–orbit coupling is left out, which can move the gradients at and beside In and Sn. In our tests it moved some heavy elements' by next to nothing, and Bi's in Bi₂Se₃ by over half.", "The remaining notes are on the crystal's structure and ground state.", "r²SCAN puts grey tin, the reference for Sn, about 0.1 eV per atom too far below white tin, the metal (against the real difference in Mehl et al., arXiv:2010.07168). So a metal's formation energy can be about 0.1 eV too high for each Sn atom, as our fit to measured intermetallics also finds, with a wide scatter. That changes its energy above the hull only where elemental Sn is a competing phase."], "caution": "Some of these results are doubtful; see the notes after them.", "values": {"sites": {"Ba": {"Vzz_1e21_V_per_m2": 2.79, "asymmetry": 0.88, "isotope": "137Ba", "quadrupole_coupling_size_MHz": 15.9, "highest_NQR_line_MHz": 8.93}, "In1": {"Vzz_1e21_V_per_m2": -4.22, "asymmetry": 0.13, "Vzz_axis": "at 50° to its shortest bond (to Sn)", "isotope": "115In", "quadrupole_coupling_size_MHz": 78.9, "highest_NQR_line_MHz": 13.1}, "In2": {"Vzz_1e21_V_per_m2": -5.7, "asymmetry": 0.25, "Vzz_axis": "along b", "isotope": "115In", "quadrupole_coupling_size_MHz": 106, "highest_NQR_line_MHz": 17.6}, "Sn1": {"Vzz_1e21_V_per_m2": -6.15, "asymmetry": 0.67}, "Sn2": {"Vzz_1e21_V_per_m2": -12.1, "asymmetry": 0.52}, "Sn3": {"Vzz_1e21_V_per_m2": 2.46, "asymmetry": 0.63}}}, "structure": {"cell": {"a": 18.059, "b": 5.336, "c": 7.844, "beta": 105.46}, "sites": [["Ba", "4i", 0.1188, 0, 0.1863], ["In", "4i", 0.2317, 0, 0.6465], ["In", "4i", 0.4692, 0, 0.1721], ["Sn", "4i", 0.0606, 0, 0.6668], ["Sn", "4i", 0.2936, 0, 0.0408], ["Sn", "4i", 0.3634, 0, 0.4595]], "relaxed_in": "r²SCAN", "starting_structure": "a calculated one from the Alexandria database"}, "ground_state": {"method": "r²SCAN", "program": "dft", "energy_above_hull_meV_per_atom": 89, "magnetic_order": "none"}, "notes_on_the_results": {"notes": ["By Löwdin's projections, In1's p orbital along the axis of Vzz holds 0.65 electrons, and the two across it 0.58 each on average; In2's p orbital along the axis of Vzz holds 0.70 electrons, and the two across it 0.63 each on average. These counts move charge from anions to cations, so they compare only between sites with like neighbours, and to about 0.03 electron. In our tests an imbalance of under 0.2 electron followed the gradient poorly.", "At Ba, Sn1, Sn2 and Sn3, a coarser mesh of k-points may change the gradient by up to a quarter, or by 0.04 × 10²¹ V/m² where it is small.", "Where the asymmetry is near 1, Vzz's sign and axis say little."]}, "run_times": {"this_property": ["r²SCAN single point with electric field gradients, 2 runs (12 atoms): 15 s (240 k-points) and 27 s (576 k-points) on 16 vCPUs (AMD EPYC).", "r²SCAN single point (12 atoms, 240 k-points): 24 s on 16 vCPUs (AMD EPYC).", "Together these used 18 vCPU-minutes."]}}